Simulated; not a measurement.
{"formula": "Ta6MoPt", "space_group": "I4/mmm", "property": "surface energy and work function", "of": {"face": "(1 0 1)", "termination": "half a plane of Pt, with Ta at 0.53 Å beneath it as cut"}, "method": {"name": "r²SCAN on a slab", "program": "dft", "known_error": "In our r²SCAN tests, work functions were 0.2 eV too low on average and up to 0.7 (37 faces of 16 crystals), and five elements' mean surface energies within 21% of measurement; compounds' are untested."}, "notes": ["The surface stress is rough: in our test on one face of a metal, it went from 0.8 to 1.9 N/m with the mesh and the thickness.", "The cut leaves half of one plane on each side, and a face that ends in a whole plane can have very different values.", "The cut breaks 34.4 Ta–Ta (2.82 to 3.26 Å), 15.6 Ta–Pt (2.80 to 3.34 Å), 6.3 Mo–Pt (3.23 Å) and 6.3 Ta–Mo (2.80 Å) bonds per nm², for the two new faces together.", "The slab is bare and stoichiometric. A learned potential (PET-OMat) chose its cut and starting positions, from which r²SCAN relaxed it. A reconstruction may have been missed, and no other thickness was tried.", "The values leave out spin–orbit coupling."], "structure": {"cell": {"a": 4.565, "c": 13.246}, "sites": [["Ta", "4e", 0, 0, 0.2481], ["Ta", "8g", 0, 0.5, 0.1231], ["Mo", "2a", 0, 0, 0], ["Pt", "2b", 0, 0, 0.5]], "relaxed_in": "r²SCAN", "starting_structure": "a calculated one from the Alexandria database", "slab": {"atoms": 48, "thickness_A": 12.9, "surface_cell": {"a": 4.56, "b": 14.01, "gamma": 90.0}}}, "values": {"surface_energy_J_per_m2": 3.03, "work_function_eV": 4.3, "tensile_surface_stress_averaged_over_directions_N_per_m": 3.3, "outer_atoms_move_out_from_slab_middle_A": {"Pt": -0.29}}, "ground_state": {"method": "r²SCAN", "program": "dft", "energy_above_hull_meV_per_atom": 46, "magnetic_order": "none"}, "notes_on_the_results": {"notes": ["Another cut of this face gives 3.04 J/m², as the mean of its two sides."]}, "run_times": {"this_property": ["The learned potential PET-OMat, first guess at the structure, which DFT may not use (8 atoms): 12 s on 4 vCPUs (AMD EPYC).", "The learned potential PET-OMat, screening and relaxations of candidate slabs, 3 runs (at most 112 atoms): from 31 s (1 face) to 1.9 min (14 faces) on 16 vCPUs, summing to 3.0 min.", "r²SCAN relaxation in a fixed cell, 5 runs (cell with vacuum): from 26 s (16 atoms, 64 k-points, 4 steps) to 2.4 min (48 atoms, 24 k-points, 6 steps) on 16 vCPUs, summing to 5.5 min.", "r²SCAN single point, 8 runs: from 19 s (16 atoms, 810 k-points) to 2.5 min (40 atoms, 81 k-points, cell with vacuum) on 16 vCPUs, summing to 10 min.", "r²SCAN single point, 2 runs: 2.1 min (16 atoms, 144 k-points, cell with vacuum) and 2.2 min (8 atoms, 1,440 k-points) on 4 vCPUs (Intel Xeon).", "Together these used 5.3 vCPU-hours.", "These runs were for 5 cuts of its faces together."]}}